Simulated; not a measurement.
{"formula": "Ti2RhCu", "space_group": "I4/mmm", "property": "optical response and colour of a metal", "method": {"name": "r²SCAN", "program": "dft", "known_error": "In our tests on 21 metals, its reflectance near 633 nm missed the measured one by 4 percentage points in the median, but by 19 to 28 in copper, TiN and AuAl₂, and in an earlier test by 38 in VN."}, "notes": ["The spectrum is that of independent particles, without local fields or spin–orbit coupling. The free electrons' damping isn't calculated, but taken as 0.1 eV. The transitions between bands are smeared by 0.1 eV, and their lifetimes, which would smooth peaks and dips, are left out.", "A reflectance is a flat surface's at normal incidence, and the colour is that of its mirror reflection in daylight. They and ε are means over polarisations. The film is free-standing and has that mean ε, and the sunlight is AM1.5G. The sphere is far smaller than the wavelength, and a value for a range is a mean over photon energy. The dip is the lowest clear local minimum from 390 to 750 nm, and its place is only rough.", "r²SCAN puts the filled d bands of Cu too high, so any transitions from them begin too low, in a true metal by some tenths of an eV. These are the figures of the magnetic order that is given, and can change much with that order. The plasma energy and colour can be far off if the moments are false.", "The lowest plasmon is taken as the first energy at which ε₁ rises through zero with an ε₂ under 2, or under 5 if that zero is sharp. The strongest peak of energy loss can lie far higher. Over 8 eV ε₁ often grazes zero, so the plasmon can be many eV wide, and another zero could have counted. Its energy hasn't been tested against measurement."], "caution": "The crystal's structure or ground state is in some doubt; see the notes after the results.", "values": {"unscreened_plasma_energy_of_free_electrons_eV": 3.94, "least_unscreened_plasma_energy_over_polarisations_eV": 3.8, "polarisation_of_plasmon_and_onset": "none, as they are those of the mean ε", "lowest_plasmon_eV": 14.09, "interband_onset_eV": null, "reflectance_percent": {"450 nm": 41, "550 nm": 44, "633 nm": 52, "650 nm": 54}, "permittivity_at_633_nm": {"ε1": -2.4, "ε2": 14}, "dip_in_reflectance": {"wavelength_nm": 460, "reflectance_percent": 41}, "interband_ε2": {"0.5 eV": 74, "0.75 eV": 62, "1 eV": 46, "1.25 eV": 31, "1.5 eV": 24, "2 eV": 13, "3 eV": 14, "5 eV": 12}, "plasmonic_quality_−ε1/ε2_at_633_nm": 0.17, "colour_CIELAB": {"L*": 73, "a*": 4, "b*": 4, "C*": 6}, "sunlight_absorbed_by_an_opaque_piece_percent": 42, "daylight_through_a_10_nm_film_percent": 33, "width_of_hyperbolic_range_eV": 0.0, "absorption_of_a_small_sphere_in_water_um2_per_um3": {"400 to 700 nm": 16, "700 to 1350 nm": 5.1}, "mean_interband_ε2_from_800_to_2500_nm": 46}, "structure": {"cell": {"a": 6.239, "c": 5.971}, "sites": [["Ti", "8h", 0.2445, 0.2445, 0], ["Rh", "4d", 0, 0.5, 0.25], ["Cu", "4e", 0, 0, 0.2753]], "relaxed_in": "r²SCAN", "starting_structure": "a calculated one from the Alexandria database"}, "ground_state": {"method": "r²SCAN", "program": "dft", "energy_above_hull_meV_per_atom": 72, "magnetic_order": "ferromagnetic", "kind_of_order_is_decided_in_this_method": false}, "notes_on_the_results": {"notes": ["The free electrons' plasma energy is 3.94 eV (3.8 across c and 4.2 along c). The mean ε₁ first rises through zero at 2.10 eV, but with an ε₂ of 13 that is too damped to count as a plasmon. The lowest zero that is sharp, or has little loss, is the plasmon at 14.09 eV.", "Up to 8 eV, the mean ε₂ of the transitions between bands has a local peak of 20 at 4.0 eV. It is already over 1 at 0.3 eV, the lowest energy that is looked at, so no onset is given. A clear window, in which it stays under 1 just above the plasmon, is looked for only where the plasmon lies under 5 eV.", "At 633 nm, by axis, ε is −3.7 + 13i across c and 0.26 + 16i along c. Depending on the polarisation, it reflects 53% across c and 50% along c, a contrast of 4 points by the unrounded values.", "The absorption of a small sphere of it in water has no strong, clear peak between 0.5 and 5 eV, but rises to 43 μm² per μm³ by 5 eV. The sphere's plasmon needs ε₁ near −3.5 and a small ε₂.", "From 1.95 eV to 2.18 eV, ε₁ is negative for one polarisation and positive for another, and that is the widest of several such stretches. But to count as hyperbolic it has to be larger in size than ε₂ in both, and no such range is 0.05 eV wide. Within that stretch it comes nearest at 2.07 eV, where ε is −1.9 + 12i across c and 2.7 + 16i along c.", "The remaining notes are on the crystal's structure and ground state.", "The magnetic order is undecided, since the lowest states are too close to rank with confidence. DFT often gives a metal weak moments that the real one lacks, so this one's may not be real."]}, "run_times": {"this_property": ["r²SCAN single point with independent-particle optics (8 atoms, 768 k-points, 384-point k-mesh for the optics, 130 bands, k·p interpolation between the k-points, spin-polarised): 3.9 min on 4 vCPUs (Intel Xeon)."]}}